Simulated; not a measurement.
{"formula": "CsLi2Br2Cl", "space_group": "Cmcm", "property": "band gap", "method": {"name": "HSE06, without phonons or spin–orbit coupling, but for the values that name the coupling", "program": "dft"}, "notes": ["Coordinates of k are in the reciprocal axes of the conventional cell."], "structure": {"cell": {"a": 9.946, "b": 11.532, "c": 5.955}, "sites": [["Cs", "4c", 0, 0.1721, 0.25], ["Li", "8e", 0.3482, 0, 0], ["Br", "8g", 0.2118, 0.8797, 0.25], ["Cl", "4c", 0, 0.5944, 0.25]], "relaxed_in": "r²SCAN+rVV10", "starting_structure": "a calculated one from the Alexandria database"}, "values": {"band_gap_eV": 6.05, "gap_type": "indirect", "valence_top_at": "zone-boundary point k = (0, 0, 0.5)", "conduction_bottom_at": "Γ", "least_direct_gap_eV": 6.09, "least_direct_gap_at": "Γ", "band_gap_with_spin_orbit_eV": 5.97}, "ground_state": {"method": "r²SCAN+rVV10", "program": "dft", "energy_above_hull_meV_per_atom": 21, "band_gap_eV": 5.45, "magnetic_order": "none"}, "notes_on_the_results": {"notes": ["The gap with spin–orbit coupling is HSE06's, less the 0.08 eV that the coupling takes from the gap in r²SCAN on this structure.", "In r²SCAN the coupling makes the gap direct."], "on_the_method": {"known_error": "In our tests on 19 halides to which it gave over 6 eV, HSE06 was 2 eV narrower than the measured gap on average."}}, "run_times": {"this_property": ["HSE06 single point (12 atoms, 16 k-points): 8 s on 16 vCPUs (Intel Xeon).", "r²SCAN single point, 2 runs (12 atoms): 7 s (32 k-points) and 12 s (120 k-points) on 4 vCPUs.", "r²SCAN single point with band energies (12 atoms, 32 k-points, bands at 55 k-points): 5 s on 16 vCPUs (Intel Xeon).", "r²SCAN single point with band energies, 2 runs (12 atoms, 32 k-points): 10 s (bands at 10 k-points) and 13 s (bands at 19 k-points) on 4 vCPUs.", "r²SCAN+SOC single point with band energies (12 atoms, 32 k-points, with a search for the band edges over many further k-points): 8 s on 16 vCPUs (Intel Xeon).", "Together these used 8.4 vCPU-minutes.", "Of these, the runs added for a study of the band edges with spin–orbit coupling (methods run: r²SCAN, r²SCAN+SOC) used 6.3 vCPU-minutes.", "A calculation may also rest on runs that weren't added for it."]}}